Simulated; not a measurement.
{"conductor": "Zr (hcp)", "boundary": "(11-24)[1-100] symmetric tilt boundary", "disorientation_deg": 77, "series": ["The resistance of grain boundaries in Zr (hcp): symmetric tilt about [1-100]", "The resistance of grain boundaries in Zr (hcp): twins by 180° about the boundary's normal", "The resistance of the (11-24)[1-100] symmetric tilt boundary in hcp conductors"], "method": "Landauer transmission at zero bias between two semi-infinite perfect crystals, from plane-wave PAW DFT in our DFT code, in r²SCAN, PBEsol and LAK (the meta-GGA of Lebeda, Aschebrock and Kümmel), all on one structure. The junction's potential comes from a slab of 110 atoms, with about 15 Å or more of each crystal, k-points that span 38 Å or more, a Gaussian smearing of 0.1 eV and no search for lower electronic states. Each crystal's potential comes from a bulk run of its own. The plane waves fade out smoothly around 300 eV in r²SCAN, 300 eV in PBEsol and 570 eV in LAK. The conductance per area, G, is averaged over the electrons' energies at 300 K, with the atoms at rest, and is summed over 484 inequivalent k-points in r²SCAN, which the program refined. With G₁ and G₂ the perfect crystals' ballistic conductances, the specific resistance is 1/G − (1/G₁ + 1/G₂)/2, a formula that takes the arriving electrons' directions to be randomised. 1 fΩ m² is 10⁻¹⁵ Ω m². In r²SCAN, PBEsol and LAK we left out the program's second self-consistent run, at 300 K and on refined k-points.", "structure_found_by": "The clean boundary is flat, ordered and at 0 K. 10,221 trials on interatomic potentials, ranked by the learned potential PET-MAD, proposed its forms. r²SCAN relaxed the best in a periodic bicrystal, whose boundaries are about 13 Å apart, and this is the lowest that ended soundly, or the simplest that ties with it. It was then set between two perfect crystals at r²SCAN's lattice, which were held at the offset of that bicrystal's grains, and r²SCAN relaxed the 25 Å between them again, in a slab with about 7 Å or more of each.", "tests": "On 15 ordered grain boundaries in 11 conductors, 25 Å of each crystal in the slab changed the resistance by at most 0.5%. Relaxing a region about 10 Å thicker around each of those boundaries changed its resistance by at most 2%. As a second code, SIESTA with TBtrans repeated 200 of our smaller ordered boundaries in PBEsol, on the same structures and by the same formula. Of those, 95 had a guest, and 183 were drawn at random. It gave no result on 2 more. Our DFT code's whole resistance differed from SIESTA's by a median 1.3%, and by at most 20%.", "lab_check": "This method missed its lab check. As a share of what measured polycrystals show for each boundary crossed, which is itself uncertain by up to twofold, the median resistance of clean coincidence boundaries was about 90% in Al, 20% in Cu and 20% in Ni. Against less certain measurements it was about 50% in Au and 80% in Mo. Aluminium's coherent twin resisted 9 times as much as in its one measurement, in each of two programs. Earlier studies by this method missed too, as real boundaries in bulk metals resisted more than the calculated ones.", "doubts": ["Some of these results are doubtful; see the notes after them."], "results": {"r²SCAN": {"specific_resistance_fOhm_m2": 5.27, "conductance_per_fOhm_m2": 0.1414, "perfect_crystal's_ballistic_conductance_per_fOhm_m2": 0.557, "percent_of_channels_reflected": 74.6, "program's_estimate_of_the_k_sum's_error_in_the_conductance_percent": 0.7}, "PBEsol": {"specific_resistance_fOhm_m2": 4.69, "conductance_per_fOhm_m2": 0.1569, "perfect_crystal's_ballistic_conductance_per_fOhm_m2": 0.596, "percent_of_channels_reflected": 73.7, "program's_estimate_of_the_k_sum's_error_in_the_conductance_percent": 0.8}, "LAK": {"specific_resistance_fOhm_m2": 5.97, "conductance_per_fOhm_m2": 0.1273, "perfect_crystal's_ballistic_conductance_per_fOhm_m2": 0.529, "percent_of_channels_reflected": 75.9, "program's_estimate_of_the_k_sum's_error_in_the_conductance_percent": 0.8}}, "range_across_methods_as_percent_of_their_mean": 23.9, "resistivity_that_one_such_boundary_across_a_line_every_10_nm_would_add_uOhm_cm": {"r²SCAN": 52.7, "PBEsol": 46.9, "LAK": 59.7}, "copper_calculated_likewise": {"boundary": "Σ5 (210)[001] symmetric tilt boundary", "specific_resistance_fOhm_m2": {"r²SCAN": 0.142, "PBEsol": 0.14, "LAK": 0.146}, "this_boundary's_over_that": {"r²SCAN": 37, "PBEsol": 34, "LAK": 41}}, "the_boundary": {"about": "In r²SCAN, for the clean boundary in the periodic bicrystal. A bond joins atoms within 3.9 Å. An atom is disturbed if its neighbours lie, as a root mean square, over a tenth of the shortest bond from their places in either grain. The grains are distorted even in their middles, so the bicrystal's two boundaries interact. ", "lattice_constants_A": [3.245, 3.245, 5.154], "energy_J_m2": 0.494, "excess_volume_A3_per_A2": 0.17, "repeat's_area_A2": 46.6, "the_boundary's_plane_is": "a glide plane", "disturbed_atoms_per_nm2": 30.1, "net_bonds_missing_per_nm2": 8.6, "shortest_distances_A": {"bicrystal": {"Zr–Zr": 3.01}, "bulk": {"Zr–Zr": 3.19}}}, "its_electrons": {"method": "r²SCAN", "percent_reflected_at_0.15_eV_below_the_Fermi_level_at_it_and_0.15_eV_above": [66, 75, 75]}, "structure": {"repeat_in_the_plane_A": [[5.6207, 0.0, 0.0], [0.0, 8.2877, 0.0]], "lower_crystal": {"fills_the_heights_below_A": 0.591, "vectors_A": [[5.6207, 0.0, 0.0], [0.0, 8.2877, 0.0], [-2.8103, 1.2706, 1.009]], "atoms_A": [["Zr", 4.684, 7.652, 6.14], ["Zr", 6.557, 9.255, 4.122]]}, "atoms_between_A": [["Zr", 1.858, 1.284, 1.068], ["Zr", 3.762, 5.428, 1.068], ["Zr", 4.675, 2.569, 2.144], ["Zr", 0.946, 6.713, 2.144], ["Zr", 1.915, 3.84, 3.073], ["Zr", 3.705, 7.984, 3.073], ["Zr", 4.631, 5.101, 4.066], ["Zr", 0.99, 0.958, 4.066], ["Zr", 1.866, 6.403, 5.27], ["Zr", 3.755, 2.26, 5.27], ["Zr", 4.727, 7.652, 6.01], ["Zr", 0.894, 3.508, 6.01], ["Zr", 3.927, 4.824, 7.099], ["Zr", 1.693, 0.68, 7.099], ["Zr", 4.704, 2.048, 8.472], ["Zr", 0.916, 6.192, 8.472], ["Zr", 1.911, 3.256, 8.911], ["Zr", 3.71, 7.399, 8.911], ["Zr", 1.291, 0.533, 10.184], ["Zr", 4.329, 4.677, 10.184], ["Zr", 1.927, 6.122, 11.69], ["Zr", 3.694, 1.978, 11.69], ["Zr", 0.885, 3.166, 11.823], ["Zr", 4.736, 7.31, 11.823], ["Zr", 4.215, 4.638, 13.29], ["Zr", 1.405, 0.494, 13.29], ["Zr", 1.925, 3.166, 14.757], ["Zr", 3.695, 7.31, 14.757], ["Zr", 4.737, 1.978, 14.889], ["Zr", 0.884, 6.122, 14.889], ["Zr", 1.519, 0.533, 16.396], ["Zr", 4.102, 4.677, 16.396], ["Zr", 4.721, 7.399, 17.669], ["Zr", 0.899, 3.256, 17.669], ["Zr", 1.894, 6.192, 18.108], ["Zr", 3.727, 2.048, 18.108], ["Zr", 1.117, 0.68, 19.481], ["Zr", 4.504, 4.824, 19.481], ["Zr", 3.704, 7.652, 20.57], ["Zr", 1.916, 3.508, 20.57], ["Zr", 0.945, 6.403, 21.31], ["Zr", 4.676, 2.26, 21.31], ["Zr", 3.8, 5.101, 22.514], ["Zr", 1.821, 0.958, 22.514], ["Zr", 0.895, 3.84, 23.507], ["Zr", 4.726, 7.984, 23.507], ["Zr", 3.756, 2.569, 24.436], ["Zr", 1.864, 6.713, 24.435], ["Zr", 0.952, 1.284, 25.512], ["Zr", 4.669, 5.428, 25.512]], "upper_crystal": {"fills_the_heights_above_A": 25.989, "vectors_A": [[-5.6207, 0.0, 0.0], [0.0, -8.2877, 0.0], [2.8103, -1.2706, 1.009]], "atoms_A": [["Zr", 0.937, 0.635, 19.43], ["Zr", -0.937, -0.967, 17.412]]}}, "notes_on_the_results": {"doubts": ["A lower candidate was set aside, since its grains had distorted to their middles or its relaxation hadn't ended.", "The bicrystal in which it was searched was distorted even in its grains' middles, so thicker grains may have another form.", "An atom moved by 0.2 Å in the last relaxation, so this form differs from the bicrystal's."]}, "run_times": ["r²SCAN relaxation between two leads, in our DFT code (78 atoms): 14 s on one H100.", "r²SCAN transmission in our DFT code (110 atoms): 78 s on one H100.", "PBEsol transmission in our DFT code (110 atoms): 84 s on one H100.", "LAK transmission in our DFT code (110 atoms): 111 s on one H100."]}